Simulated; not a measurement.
{"material": "amorphous SiO₂", "defect": "Tl in place of Si", "method": "These results are calculated by density functional theory, in the hybrid HSE06 unless a key names another functional. The film is modelled by 6 periodic cells, with no surface, which were chosen from 12 for a low energy, a wide gap and few dangling bonds. First the learned potential PET-MAD-S 1.6 quenched them from the melt at about 80 K/ps, with springs to keep hot anions from pairing. r²SCAN then aged each by keeping whichever of over 100 local disturbances lowered it, and r²SCAN+rVV10 relaxed it to zero stress. Plain r²SCAN then relaxed its atoms once more. Each site is a random Si atom of a cell. The film only relaxes about the defect, and isn't melted or annealed with it, so an impurity that was there during growth may be bonded otherwise. Our plane-wave PAW DFT code relaxed each charge at fixed volume and spin, first in r²SCAN (500 eV) from distorted starts and from the neighbouring charges' structures, and then in HSE06 (450 eV) from the best of those, at the k-point (¼, ¼, ¼), with Γ too for the band edges. Spin–orbit coupling and zero-point motion are left out. Charged cells have Kumagai and Oba's correction, and vertical levels that of Gake et al., both in our own code, with the film's dielectric constants from perturbation theory in r²SCAN, at Γ in one to three of its cells.", "known_error": "In our tests, mostly on vacancies, H and main-group guests in oxides and nitrides, a site's thermodynamic level in HSE06 moved by 0.05 eV in VASP at the same structures (root mean square), by 0.2 in a cell four times as large, and by 0.2 with 60% more starts, which moved a mean of six sites by 0.1. Most hardly moved, and a few by 1 eV or more. Those starts moved HSE06's vertical levels by 0.4 eV, and formation energies in both HSE06 and r²SCAN by 0.2, apart from two sites in Si₃N₄. Where we compared them, HSE06's gaps of such cells lay from about 1.5 eV under measured ones (SiO₂ and AlN) to about 1 over (Nb₂O₅), so whether a level near an edge is in a real film's gap isn't settled.", "check_against_measurements": "In HSE06, eleven vertical levels in amorphous oxides were 0.9 eV from measured absorption, photoemission and detrapping energies (root mean square), which misses our bar of 0.6, though an absorption also has the attraction that these leave out. The error in a change was 1.2 eV, against 2.1 for predicting none. HSE06's thermodynamic levels in two silicate glasses failed against redox potentials in melts: under 80% of pairs were in order, and changes were worse than predicting none. A melt compensates each charge and these cells don't, and the errors follow the defect's charge, by about 1 eV for each unit.", "warnings": ["Some of these results are doubtful; see the notes after them."], "definitions": "A level is the Fermi level at which two relaxed charges are equal in energy, whatever barrier lies between them. A vertical level keeps the atoms of its first charge, and has no attraction between electron and hole. Each method's edges are its own highest filled and lowest empty levels of the same cell with nothing added. They can be tail states, and they and the film's own traps can lie on the miscoordinated atoms that a fast quench leaves. U is the level at which a charge gains an electron less that at which it loses one. It is given only at sites where every carrier is on or beside the defect, and the spin on the Tl changes in both steps with no bond between anions made or broken, so its mean needn't be the difference of the mean levels. A carrier counts as spread if under about half of it lies in a sphere of 15 atoms' volume. So small a cell can't hold a shallow, hydrogen-like state. A state with no unpaired electron is spin-restricted. Each method has its own state of each charge, which is the lowest that it found, except that one with a spread carrier has to be 0.7 eV lower to count, and one with a carrier trapped elsewhere 0.5 eV. Charges that weren't tried can be lower, as the film itself can trap further carriers. A bond is any contact within 0.45 Å of the covalent radii's sum that no third atom bridges at over 80°. Formation energies have the Fermi level at the method's own valence edge, and exchange atoms with hcp Tl and Si. They leave out what the glass itself gained, where undoing the defect shows a gain. If the Tl held all the change, its formal valence would be the charge plus 4. An atom's spin or share is that in its Voronoi cell.", "charges_tried": ["0", "−1", "−2"], "charges_left_out_as_too_large_for_the_cell": ["−3"], "site": "1 of 6", "place_angstrom": [3.73, 9.78, 3.46], "bonds_of_the_Si_that_was_there_in_r2scan": "O at 1.59, O at 1.61, O at 1.61, O at 1.61 Å", "the_host_cells_atoms_by_number_of_bonds_in_r2scan": {"O": {"2": 72}, "Si": {"4": 36}}, "structure_before_relaxing_made_from_the_r2scan_host": {"lattice_angstrom": [[11.376, -0.183, 0.083], [-0.183, 11.779, 0.377], [0.083, 0.377, 11.96]], "positions_angstrom": {"O1": [1.97, 9.82, 11.91], "O2": [2.3, 9.64, 4.19], "O3": [10.48, 2.21, 10.49], "O4": [1.3, 4.61, 3.98], "O5": [5.87, 3.27, 6.01], "O6": [4.55, 8.43, 3.78], "O7": [4.61, 11.02, 4.01], "O8": [11.03, 9.3, 10.87], "O9": [1.16, 7.24, 3.78], "O10": [1.61, 10.75, 9.49], "O11": [3.93, 6.27, 11.7], "O12": [4.97, 10.13, 6.44], "O13": [10.45, 5.49, 7.13], "O14": [9.49, 6.19, 12.12], "O15": [6.29, 6.56, 4.25], "O16": [8.74, 8.62, 4.32], "O17": [3.85, 6.69, 9.14], "O18": [0.23, 9.35, 2.57], "O19": [5.28, 1.68, 1.22], "O20": [6.49, 10.69, 10.13], "O21": [9.2, 9.83, 6.56], "O22": [8.81, 4.47, 2.39], "O23": [4.32, 10.02, 8.95], "O24": [0.41, 2.1, 4.07], "O25": [6.4, 5.69, 6.76], "O26": [2.71, 11.08, 7.15], "O27": [5.01, 6.68, 1.91], "O28": [6.47, 3.86, 8.61], "O29": [10.86, 10.85, 0.69], "O30": [0.01, 9.15, 5.22], "O31": [6.12, 5.9, 10.27], "O32": [1.33, 6.48, 8.06], "O33": [1.57, 1.25, 7.79], "O34": [4.58, 4.18, 1.63], "O35": [8.68, 10.7, 11.4], "O36": [2.53, 0.57, 12.23], "O37": [7.26, 2.81, 3.79], "O38": [0.4, 1.68, 1.44], "O39": [8.39, 0.94, 9.36], "O40": [8.34, 3.88, 6.79], "O41": [9.13, 7.06, 2.36], "O42": [0.98, 3.34, 6.29], "O43": [11.14, 4.56, 11.08], "O44": [3.51, 9.99, 1.9], "O45": [5.22, 8.38, 10.73], "O46": [10.27, 3.97, 5.01], "O47": [10.62, 11.44, 3.35], "O48": [2.98, 8.46, 7.41], "O49": [6.85, 8.41, 2.46], "O50": [8.49, 4.7, 10.19], "O51": [8.59, 6.02, 5.35], "O52": [1.84, 8.19, 9.87], "O53": [10.85, 8.11, 7.69], "O54": [10.34, 6.46, 9.56], "O55": [6.0, 0.86, 5.24], "O56": [10.48, 1.89, 7.87], "O57": [2.49, 5.82, 1.98], "O58": [6.36, 3.37, 11.1], "O59": [7.77, 2.43, 1.17], "O60": [2.82, 2.29, 1.79], "O61": [9.56, 1.97, 2.91], "O62": [0.11, 10.85, 7.28], "O63": [9.08, 9.69, 2.03], "O64": [10.58, 11.65, 9.97], "O65": [0.95, 3.55, 8.92], "O66": [7.04, 0.82, 11.59], "O67": [11.23, 5.51, 2.11], "O68": [4.67, 2.54, 3.69], "O69": [4.29, 10.86, 11.42], "O70": [7.08, 10.49, 5.05], "O71": [1.66, 2.88, 11.32], "O72": [7.17, 8.11, 6.27], "Si73": [8.43, 8.43, 2.76], "Si74": [10.99, 1.27, 2.9], "Si75": [2.52, 7.44, 8.6], "Si76": [9.83, 5.47, 10.72], "Si77": [10.29, 10.69, 11.25], "Si78": [1.83, 1.63, 0.7], "Si79": [5.08, 9.95, 10.34], "Si80": [6.75, 4.14, 7.05], "Si81": [5.96, 2.37, 4.67], "Si82": [9.43, 4.84, 6.08], "Si83": [5.6, 11.08, 5.29], "Si84": [8.33, 2.94, 2.59], "Si85": [7.11, 6.62, 5.65], "Si86": [11.09, 6.58, 8.14], "Si87": [2.96, 10.51, 0.49], "Si88": [1.41, 11.43, 8.04], "Si89": [4.35, 2.66, 2.11], "Si90": [10.75, 9.39, 6.72], "Si91": [0.4, 3.38, 10.44], "Si92": [3.75, 9.9, 7.46], "Si93": [4.8, 6.82, 10.46], "Si94": [0.4, 3.55, 4.8], "Si95": [1.25, 9.54, 10.5], "Si96": [0.92, 8.83, 3.95], "Si97": [9.98, 1.26, 9.28], "Si98": [6.57, 1.88, 0.26], "Si99": [9.66, 5.68, 1.75], "Si100": [1.19, 5.85, 2.94], "Si101": [0.66, 2.57, 7.66], "Si102": [8.03, 9.31, 5.59], "Si103": [5.67, 7.51, 3.1], "Si104": [7.53, 11.69, 10.82], "Si105": [10.56, 10.31, 2.19], "Si106": [3.94, 5.63, 1.33], "Si107": [6.88, 4.48, 10.05], "Tl108": [3.73, 9.78, 3.46]}}, "gap_in_hse06_ev": 7.56, "gap_in_r2scan_ev": 6.42, "levels": [{"charges": "0/−1", "above_valence_edge_in_hse06_ev": 2.29, "below_conduction_edge_in_hse06_ev": 5.27, "above_valence_edge_in_r2scan_ev": 1.59, "notes_on_hse06": ["Here the spin changes on the atoms beside the Tl, and hardly on the Tl itself."]}, {"charges": "−1/−2", "above_valence_edge_in_hse06_ev": 6.91, "below_conduction_edge_in_hse06_ev": 0.65, "above_valence_edge_in_r2scan_ev": 5.78}], "vertical_levels": [{"from_charge": "0", "to_charge": "−1", "above_valence_edge_in_hse06_ev": 4.66, "below_conduction_edge_in_hse06_ev": 2.9}, {"from_charge": "−1", "to_charge": "0", "above_valence_edge_in_hse06_ev": 0.96, "below_conduction_edge_in_hse06_ev": 6.6}, {"from_charge": "−1", "to_charge": "−2", "above_valence_edge_in_hse06_ev": 8.49, "below_conduction_edge_in_hse06_ev": -0.92, "notes_on_hse06": ["Here it lies within the conduction band."]}, {"from_charge": "−2", "to_charge": "−1", "above_valence_edge_in_hse06_ev": 5.11, "below_conduction_edge_in_hse06_ev": 2.45}], "states_in_hse06": [{"charge": "0", "unpaired_electrons": 1, "carriers": "on or beside the defect", "lowest_of_the_charges_tried_at_fermi_levels": "below 2.29 eV", "formation_energy_in_r2scan_ev": 10.34, "bonds_of_the_added_Tl": "O at 1.98, O at 1.98, O at 2.17, O at 2.34 Å", "atoms_with_most_spin": [{"atom": "O7", "spin": 0.78, "from_the_added_atom_angstrom": 2.3, "bonds": "Si at 1.65, Tl at 2.34 Å"}, {"atom": "O6", "spin": 0.17, "from_the_added_atom_angstrom": 2.2, "bonds": "Si at 1.59, Tl at 2.17 Å"}], "other_minima": [{"uncorrected_energy_over_this_in_hse06_ev": 0.44, "unpaired_electrons": 1}], "unpaired_electrons_tried_in_either_method": [1], "starts": {"HSE06": 3, "r²SCAN": 10}, "largest_force_ev_per_angstrom": 0.018, "relaxed_positions_of_atoms_that_moved_over_0.15_angstrom": {"O1": [1.96, 10.06, 11.79], "O2": [2.3, 9.11, 4.39], "O4": [1.32, 4.43, 3.94], "O5": [6.04, 3.09, 6.04], "O6": [5.44, 8.89, 3.73], "O7": [5.28, 11.14, 3.5], "O9": [0.9, 7.01, 3.59], "O10": [1.47, 10.64, 9.29], "O11": [4.05, 6.46, 11.78], "O12": [4.64, 10.02, 5.87], "O16": [8.48, 8.55, 4.25], "O18": [0.38, 9.41, 2.6], "O19": [5.35, 1.85, 1.25], "O21": [9.2, 9.58, 6.59], "O22": [8.66, 4.43, 2.37], "O23": [4.78, 9.95, 8.41], "O24": [0.35, 1.97, 4.23], "O25": [6.34, 5.57, 6.7], "O27": [4.62, 6.98, 2.19], "O30": [-0.15, 8.88, 5.14], "O34": [4.72, 4.4, 1.7], "O36": [2.75, 0.77, 12.04], "O37": [7.35, 2.56, 3.75], "O38": [0.68, 1.41, 1.64], "O41": [9.57, 6.91, 2.55], "O43": [11.12, 4.66, 10.95], "O44": [4.12, 10.18, 1.14], "O45": [5.15, 8.5, 10.54], "O47": [10.46, 11.38, 3.39], "O49": [7.16, 7.75, 2.08], "O53": [11.05, 8.17, 7.76], "O54": [10.26, 6.59, 9.57], "O55": [5.78, 0.76, 5.11], "O57": [2.4, 5.67, 1.88], "O59": [7.88, 2.3, 1.12], "O60": [2.93, 2.48, 1.73], "O61": [9.75, 2.07, 2.77], "O62": [0.12, 10.85, 7.0], "O63": [9.21, 9.46, 2.01], "O65": [1.04, 3.44, 8.98], "O66": [6.9, 0.86, 11.51], "O67": [11.22, 5.03, 2.0], "O68": [4.74, 2.7, 3.69], "O69": [4.06, 11.05, 10.64], "O70": [7.18, 10.55, 5.4], "O71": [1.55, 3.03, 11.48], "Si73": [8.59, 8.16, 2.7], "Si79": [5.12, 10.03, 9.96], "Si83": [5.67, 10.98, 5.1], "Si87": [3.1, 10.73, 0.03], "Si88": [1.38, 11.38, 7.87], "Si89": [4.44, 2.86, 2.11], "Si92": [3.75, 9.82, 7.19], "Si96": [0.84, 8.58, 3.93], "Si99": [9.7, 5.52, 1.76], "Si100": [1.12, 5.6, 2.84], "Si103": [5.87, 7.52, 3.05], "Tl108": [3.56, 9.64, 2.96]}}, {"charge": "−1", "unpaired_electrons": 0, "lowest_of_the_charges_tried_at_fermi_levels": "above 2.29 eV and below 6.91 eV", "formation_energy_in_r2scan_ev": 11.93, "correction_included_in_hse06_ev": 0.29, "bonds_of_the_added_Tl": "O at 2.06, O at 2.06, O at 2.10, O at 2.10 Å", "unpaired_electrons_tried_in_either_method": [0], "starts": {"HSE06": 1, "r²SCAN": 11}, "largest_force_ev_per_angstrom": 0.033, "relaxed_positions_of_atoms_that_moved_over_0.15_angstrom": {"O2": [2.0, 9.85, 4.19], "O6": [4.39, 7.95, 3.84], "O7": [5.5, 11.11, 3.63], "O10": [1.5, 10.66, 9.42], "O11": [3.94, 6.43, 11.7], "O12": [4.7, 10.14, 5.9], "O15": [6.45, 6.4, 4.3], "O16": [8.51, 8.78, 4.37], "O18": [-0.01, 9.25, 2.58], "O21": [9.23, 9.61, 6.77], "O23": [4.8, 9.84, 8.45], "O27": [5.15, 6.24, 2.0], "O30": [-0.17, 8.94, 5.2], "O34": [4.22, 3.99, 1.32], "O36": [2.45, 0.55, 11.92], "O44": [4.01, 10.17, 1.23], "O45": [5.22, 8.45, 10.59], "O49": [6.71, 8.25, 2.49], "O51": [8.69, 6.13, 5.54], "O53": [11.04, 8.05, 7.77], "O55": [5.82, 0.95, 5.29], "O60": [2.82, 1.92, 1.85], "O62": [0.19, 10.78, 7.13], "O63": [8.89, 9.7, 2.05], "O68": [4.68, 2.67, 3.61], "O69": [3.95, 10.9, 10.68], "O70": [7.22, 10.72, 5.67], "Si73": [8.27, 8.43, 2.82], "Si79": [5.08, 9.97, 10.02], "Si83": [5.75, 11.18, 5.19], "Si87": [2.99, 10.55, 0.1], "Si92": [3.8, 9.84, 7.2], "Si102": [8.0, 9.34, 5.78], "Si103": [5.62, 7.24, 3.17], "Si105": [10.4, 10.26, 2.2], "Tl108": [3.84, 9.89, 3.26]}}, {"charge": "−2", "unpaired_electrons": 1, "carriers": "on or beside the defect", "lowest_of_the_charges_tried_at_fermi_levels": "above 6.91 eV", "formation_energy_in_r2scan_ev": 17.7, "correction_included_in_hse06_ev": 1.44, "bonds_of_the_added_Tl": "O at 2.19, O at 2.22, O at 2.27, O at 2.27 Å", "atoms_with_most_spin": [{"atom": "Tl108", "spin": 0.47}, {"atom": "O2", "spin": 0.16, "from_the_added_atom_angstrom": 2.3, "bonds": "Si at 1.56, Tl at 2.27 Å"}, {"atom": "O44", "spin": 0.13, "from_the_added_atom_angstrom": 2.2, "bonds": "Si at 1.55, Tl at 2.19 Å"}, {"atom": "O7", "spin": 0.12, "from_the_added_atom_angstrom": 2.3, "bonds": "Si at 1.56, Tl at 2.27 Å"}], "unpaired_electrons_tried_in_either_method": [1], "starts": {"HSE06": 1, "r²SCAN": 12}, "largest_force_ev_per_angstrom": 0.036, "relaxed_positions_of_atoms_that_moved_over_0.15_angstrom": {"O2": [2.06, 9.7, 4.59], "O6": [4.35, 8.35, 3.59], "O7": [5.85, 11.07, 3.63], "O10": [1.45, 10.63, 9.33], "O12": [4.78, 10.13, 5.87], "O16": [8.44, 8.82, 4.41], "O21": [9.29, 9.6, 6.82], "O23": [4.89, 9.81, 8.4], "O26": [2.89, 11.1, 7.24], "O27": [5.12, 6.41, 1.99], "O30": [-0.26, 8.79, 5.2], "O34": [4.4, 4.08, 1.38], "O36": [2.56, 0.6, 11.91], "O38": [0.44, 1.54, 1.41], "O41": [9.14, 7.07, 2.55], "O44": [4.14, 10.14, 1.1], "O45": [5.17, 8.44, 10.57], "O49": [6.81, 8.29, 2.37], "O53": [11.13, 8.13, 7.84], "O55": [5.83, 0.94, 5.29], "O60": [2.83, 2.09, 1.79], "O62": [0.27, 10.79, 6.99], "O68": [4.72, 2.66, 3.6], "O69": [3.93, 10.93, 10.55], "O70": [7.28, 10.76, 5.87], "O72": [7.12, 8.13, 6.45], "Si79": [5.09, 9.96, 9.98], "Si83": [5.86, 11.16, 5.19], "Si87": [3.08, 10.58, 0.04], "Si88": [1.47, 11.36, 7.91], "Si90": [10.85, 9.25, 6.72], "Si92": [3.87, 9.83, 7.15], "Si102": [8.02, 9.36, 5.87], "Tl108": [3.71, 10.45, 3.22]}}], "notes_on_the_results": {"warnings": ["HSE06 often shares a hole between two O in silica, as at five of our six sites of Al there, where spin resonance finds it on one."]}}